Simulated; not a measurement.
{"formula": "Li2GeF6", "space_group": "P4_2/mnm", "property": "point defect", "of": {"defect": "interstitial Ge"}, "method": {"name": "r²SCAN supercell at one k-point, searched from several starting structures in PBEsol, relaxed in VASP, given its energies by single points in our DFT code, corrected for its size, and set against HSE06's band edges", "program": "VASP 6.6.1 for the supercells' structures, with our DFT code for their energies, our DFT code for the band edges and the permittivity, and pydefect 0.10.1 for the correction", "known_error": "This sort of defect wasn't checked systematically, but donors' levels deeper than 0.1 eV were 0.4 eV from measured ones on average, and anion vacancies' 0.6 eV; formation energies were 0.5 eV off for Schottky and Frenkel pairs, nearly all in halides, and a like calculation of neutral oxygen vacancies was 0.8 eV off. All those tests but the oxygen vacancies' had VASP's energies for the supercells, and not our DFT code's. The cells weren't relaxed again in our DFT code, which would usually change the energies only slightly."}, "notes": ["Charges from +4 to 0 were calculated, in a supercell of 90 atoms whose images lie 9.9 Å apart. There, at one mean-value k-point, away from Γ, VASP relaxed 19 defect structures with PBEsol, and then, with r²SCAN, the best at each charge that the defect held. A relaxation stops, often at its first step in the second functional, once it is predicted to gain under 4 meV more in the first or 8 meV in the second, and that gain is counted. One that runs out of steps may have up to 50 meV left. The size correction (after Kumagai and Oba) uses a static permittivity of 5.6 to 6.3 by axis.", "The remaining notes are on the crystal's structure and ground state.", "The gap of a halide in r²SCAN is typically 25 to 35% too narrow, by our tests."], "caution": "Some of these results are doubtful; see the notes after them.", "values": {"host_band_gap_eV": 8.81, "stable_charges": [4, 2, 0], "further_charges_may_be_stable": true, "transition_levels": [{"charges": "+4/+2", "above_valence_band_eV": 2.87, "below_conduction_band_eV": 5.94}, {"charges": "+2/0", "above_valence_band_eV": 5.74, "below_conduction_band_eV": 3.07}], "formation_energy_with_fermi_level_at_valence_band_top_eV": {"+4": -12.54, "+3": -9.13, "+2": -6.8, "+1": -0.5, "0": 4.68}, "formation_energy_with_fermi_level_in_mid_gap_eV": 2.01, "growth_for_these_energies": {"favours_the_defect": "most", "chemical_potentials_from_elements_at_0_K_eV": {"Ge": 0.0}, "in_equilibrium_with": ["elemental Ge"]}, "opposite_growth": {"chemical_potentials_from_elements_at_0_K_eV": {"Ge": -9.67}, "in_equilibrium_with": ["F₂ gas at 1000 K and 1 bar", "solid LiF from the Materials Project"], "adds_to_formation_energy_eV": 9.67}}, "structure": {"cell": {"a": 4.558, "c": 8.756}, "sites": [["Li", "4e", 0, 0, 0.3384], ["Ge", "2a", 0, 0, 0], ["F", "4f", 0.2805, 0.2805, 0], ["F", "8j", 0.3096, 0.3096, 0.3493]], "relaxed_in": "r²SCAN", "starting_structure": "a calculated one from the Materials Project"}, "ground_state": {"method": "r²SCAN", "program": "our DFT code", "energy_above_hull_meV_per_atom": 0, "magnetic_order": "none"}, "notes_on_the_results": {"notes": ["Aligned by the mean electrostatic potential, HSE06's valence-band top lies 1.16 eV below r²SCAN's, and its conduction-band bottom 0.47 eV above r²SCAN's, whose gap is 7.19 eV with the supercell's settings. Unless it is said below, a deep level stays put while those edges move, so its depth changes by that edge's shift.", "The formation energies and levels are from single points in our DFT code with r²SCAN, at the same k-point, on the structures that VASP relaxed: the perfect cell's and the defect's at charges of +4, +3, +2, +1 and 0. The elements' energies are our DFT code's too, as the chemical potentials are. The structures, the spins and the orbitals that decide which states count are VASP's. So are r²SCAN's own gap and band edges above.", "The level (+4/+2) takes more than one electron at once (negative U), and there the charge +3 lies 0.54 eV higher. The level (+2/0) takes more than one electron at once (negative U), and there the charge +1 lies 0.56 eV higher.", "At a charge of +2, it has 6 F at 2.05 to 2.33 Å, and one Li atom has moved 2.6 Å away from it. At a charge of +4, it has 6 F at 1.78 to 1.87 Å, and 2 Li atoms have moved 1.8 to 1.9 Å away from it. At a charge of 0, it has 4 F at 2.02 to 2.37 Å and 1 Ge at 2.46 Å, and one F atom has moved 0.9 Å away from it.", "No run was made at a negative charge, since the search stops where PBEsol shows no level of the defect's own for more electrons, so such a state isn't ruled out.", "F₂ is taken as no richer than at 1000 K and 1 bar, and all else is at 0 K. With the Fermi level less than 3.40 eV above the valence-band top its energy is below zero, so it would form until it had pushed the Fermi level back.", "The size correction reaches 5.4 eV, so the energy at a charge of +4, +3 and +2 is less sure. Only its likeliest places were calculated, so a lower one may have been missed. At a charge of +2 it has pushed one Li so far that it may have taken that atom's site, and left that atom as the interstitial. The two may then cost less apart. Only the nearest neighbours are listed, so longer bonds may be left out. HSE06 often makes so wide a gap too narrow, by a few tenths of an eV or, in the widest, by over 2 eV, so levels may lie further from one edge or both than is given, and one just inside the true gap may be missed. The edges' error also passes into the formation energies of charged states, and of those with a shallow or localised carrier."]}, "run_times": {"this_property": ["Our DFT code, r²SCAN single point (18 atoms, 75 k-points): 6 s on 4 vCPUs (AMD EPYC).", "Our DFT code, HSE06 single point with band energies (18 atoms, 32 k-points, bands at 1 k-point): 19 s on 16 vCPUs (Intel Xeon).", "Our DFT code, r²SCAN single point with band energies (18 atoms, 128 k-points, bands at 4 k-points): 16 s on 4 vCPUs (Intel Xeon).", "Our DFT code, r²SCAN DFPT Γ-point phonons, permittivity and Born charges with their ground state (18 atoms, 75 k-points, further k-points of its own for the field's response): 36 s on 16 vCPUs (AMD EPYC).", "pydefect, finite-size charge corrections, 21 runs: 2 to 3 s each on 4 vCPUs, summing to 46 s.", "Our DFT code, r²SCAN single point, 6 runs (1 k-point): from 39 s (90 atoms) to 1.7 min (91 atoms, spin-polarised, charged cell) on 4 vCPUs (Intel Xeon), summing to 6.7 min.", "Its runs, timed or not, include those on the perfect crystal, and any on an element, but not those behind its hull of competing phases."]}}